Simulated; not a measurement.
{"material": "amorphous Fe₇₂B₁₅W₁₃", "nominal_atomic_percent": {"B": 15.0, "Fe": 72.0, "W": 13.0}, "how_its_cells_were_made": "The learned potential PET-OMat-S 1.0 cooled 4 melts of about 100 atoms (starting temperature 3200 to 4200 K) at 89 to 120 K/ps, with its pressure corrected to DFT's, to 45% of their starting temperature, and then to 300 K in a few ps. VASP, in r²SCAN at one k-point, with collinear spin from a ferromagnetic start, then relaxed each glass's atoms and volume at 0 K. So fast a quench leaves more disorder than a real glass has, and the composition may really crystallise or unmix.", "cell": "Number 4 of 4. One cell's values scatter about the glass's.", "atoms_in_the_cell": {"B": 16, "Fe": 74, "W": 13}, "structure": {"method": "A learned potential's quench, relaxed in r²SCAN by VASP.", "cubic_cell_side_angstrom": 10.54, "positions_angstrom": {"B": [[8.83, 0.0, 9.71], [4.89, 9.1, 2.46], [9.63, 6.07, 2.46], [7.08, 0.52, 2.95], [3.54, 2.74, 9.39], [6.93, 1.86, 6.96], [10.53, 0.23, 6.94], [7.06, 5.31, 5.62], [1.58, 0.5, 1.82], [6.34, 7.02, 5.93], [9.64, 7.97, 6.94], [0.91, 8.06, 4.05], [7.55, 7.21, 8.51], [1.3, 4.21, 6.9], [0.26, 2.59, 9.55], [4.27, 6.06, 8.29]], "Fe": [[8.45, 6.26, 6.87], [6.23, 8.44, 7.54], [6.21, 10.29, 1.25], [5.34, 5.77, 0.85], [1.34, 7.09, 10.09], [5.6, 7.12, 9.48], [10.14, 1.01, 0.49], [1.9, 2.54, 8.24], [0.79, 3.64, 4.48], [10.47, 5.45, 0.65], [6.34, 10.4, 6.06], [7.96, 8.48, 5.64], [0.16, 2.39, 6.67], [7.71, 5.67, 1.93], [7.16, 3.96, 3.88], [5.08, 0.29, 3.58], [3.63, 4.27, 7.52], [4.26, 9.66, 7.15], [10.17, 9.08, 10.21], [5.2, 4.49, 2.76], [5.16, 4.33, 9.37], [3.6, 0.48, 5.27], [8.71, 0.81, 6.24], [9.03, 5.39, 4.58], [4.84, 8.57, 4.88], [8.52, 9.86, 1.57], [3.82, 3.53, 0.93], [9.68, 7.04, 8.83], [5.73, 2.1, 2.23], [7.62, 8.77, 9.88], [6.91, 0.37, 8.44], [9.55, 4.04, 2.6], [9.23, 2.53, 4.53], [8.22, 2.03, 2.27], [2.57, 5.3, 5.67], [4.8, 7.03, 2.89], [6.84, 1.74, 4.72], [5.87, 3.65, 6.42], [2.68, 5.81, 1.61], [1.75, 4.2, 9.95], [6.92, 6.66, 3.97], [6.71, 3.65, 0.81], [1.92, 6.13, 7.9], [2.57, 2.72, 5.84], [4.96, 5.49, 5.02], [3.39, 5.84, 9.98], [1.88, 1.9, 0.29], [9.19, 3.32, 0.17], [4.15, 7.08, 6.61], [3.39, 8.06, 8.75], [0.08, 1.79, 2.62], [5.32, 9.68, 9.66], [10.37, 9.25, 5.51], [2.27, 8.8, 5.69], [0.51, 0.53, 8.92], [7.57, 1.31, 0.06], [7.12, 3.14, 8.8], [4.67, 2.81, 4.61], [0.16, 9.75, 2.56], [1.32, 3.77, 1.86], [6.18, 5.69, 7.56], [6.83, 9.13, 3.5], [1.73, 9.59, 0.37], [2.04, 0.43, 6.95], [3.0, 4.45, 3.58], [8.96, 9.59, 7.89], [9.05, 1.79, 8.51], [5.29, 1.85, 10.16], [6.62, 7.83, 1.35], [8.83, 0.05, 4.0], [9.13, 7.42, 0.87], [0.83, 5.8, 3.41], [2.79, 7.03, 4.13], [1.09, 7.65, 1.89]], "W": [[0.9, 0.82, 4.76], [8.36, 3.63, 6.53], [1.03, 8.72, 7.99], [3.1, 0.28, 9.19], [7.78, 5.5, 9.85], [10.16, 4.48, 8.39], [9.22, 7.91, 3.48], [3.8, 8.09, 0.77], [0.38, 6.62, 5.87], [2.78, 1.94, 3.14], [3.86, 0.42, 1.23], [4.62, 1.77, 7.53], [2.69, 9.49, 3.18]]}}, "density": {"method": "The volume that VASP's r²SCAN gave after the learned potential's quench.", "known_error": "Against 31 measured amorphous metals it was 3% high on average, and its root-mean-square error in a change was 9%.", "g_per_cm3": 9.49}}